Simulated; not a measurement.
{"formula": "NbV3Mo2", "space_group": "P4/mmm", "property": "plasma frequency and Fermi velocity", "method": {"name": "r²SCAN", "program": "The DFT code and BoltzTraP2 26.3.1", "known_error": "In our tests on 28 metals, its plasma frequencies missed the measured ones by 13% in the median and were mostly too high, most of all in the magnets Fe and FeSn, at 1.7 and 2.6 times the measured."}, "notes": ["BoltzTraP2 interpolated the bands from 528 irreducible k-points. The sums over the Fermi surface are at 300 K, without spin–orbit coupling. The plasma frequency is Drude's, unscreened. All electrons are taken to have one mean free path λ, which isn't calculated. Correlations that make electrons heavier are left out."], "structure": {"cell": {"a": 3.077, "c": 9.343}, "sites": [["Nb", "1a", 0, 0, 0], ["V", "1d", 0.5, 0.5, 0.5], ["V", "2h", 0.5, 0.5, 0.1785], ["Mo", "2g", 0, 0, 0.3351]], "relaxed_in": "r²SCAN", "starting_structure": "a calculated one from the Alexandria database"}, "values": {"plasma_frequency_eV": 6.25, "rms_fermi_velocity_1e5_m_per_s": 4.39, "resistivity_times_mean_free_path_1e-16_ohm_m2": 6.25, "lowest_plasma_frequency_eV": 4.8, "highest_plasma_frequency_eV": 6.86, "resistivity_times_mean_free_path_along_best_axis_1e-16_ohm_m2": 5.21, "resistivity_times_mean_free_path_along_worst_axis_1e-16_ohm_m2": 10.4}, "ground_state": {"method": "r²SCAN", "program": "dft", "energy_above_hull_meV_per_atom": 46, "magnetic_order": "none"}, "notes_on_the_results": {"notes": ["The plasma frequency is 6.86 eV in the ab plane and 4.80 along c, with a root mean square of 6.25. On their own k-mesh, these sums have 1.14 states per eV and atom at the Fermi level.", "The resistivity times λ is 5.21 × 10⁻¹⁶ Ω m² in the ab plane and 10.4 along c, with a harmonic mean of 6.25."]}, "run_times": {"this_property": ["r²SCAN single point with band energies, 4 runs (6 atoms, 486 k-points): from 11 s (bands at 98 k-points) to 17 s (bands at 320 k-points) on 4 vCPUs, summing to 60 s.", "r²SCAN single point with band energies (6 atoms, 486 k-points, bands at 528 k-points): 8 s on 16 vCPUs (AMD EPYC).", "BoltzTraP2, band interpolation and Boltzmann transport, 3 runs (6 atoms, 9 bands): from 7 s (216 irreducible k-points) to 10 s (528 irreducible k-points) on 4 vCPUs, summing to 25 s.", "Together these used 7.8 vCPU-minutes."]}}